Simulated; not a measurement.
{"formula": "Pt5GeSb", "space_group": "P4/mmm", "property": "electric field gradients and quadrupole couplings", "method": {"name": "r²SCAN", "program": "dft", "known_error": "These runs use's own PAW data, which differ from the ground state's."}, "notes": ["The gradients are for atoms at rest. Vzz is the tensor's principal value of largest size. A coupling is the size of eQVzz/h, for the isotope's tabulated quadrupole moment Q (Stone, IAEA, INDC(NDS)-0833, 2021). A site's number counts its element's sites in the structure's order.", "Spin–orbit coupling is left out, which can move the gradients at and beside Pt and Sb. In our tests it moved some heavy elements' by next to nothing, and Bi's in Bi₂Se₃ by over half."], "caution": "Some of these results are doubtful; see the notes after them.", "structure": {"cell": {"a": 3.927, "c": 7.691}, "sites": [["Pt", "1a", 0, 0, 0], ["Pt", "4i", 0, 0.5, 0.259], ["Ge", "1c", 0.5, 0.5, 0], ["Sb", "1b", 0, 0, 0.5]], "relaxed_in": "r²SCAN", "starting_structure": "a guess, made by putting other elements into a known structure and scaling its cell"}, "values": {"sites": {"Pt1": {"Vzz_1e21_V_per_m2": -16.9, "asymmetry": 0.0, "Vzz_axis": "along c"}, "Pt2": {"Vzz_1e21_V_per_m2": 13.4, "asymmetry": 0.37, "Vzz_axis": "along c"}, "Ge": {"Vzz_1e21_V_per_m2": 0.52, "asymmetry": 0.0, "isotope": "73Ge", "quadrupole_coupling_size_MHz": 2.45, "highest_NQR_line_MHz": 0.409}, "Sb": {"Vzz_1e21_V_per_m2": -3.37, "asymmetry": 0.0, "isotope": "121Sb", "quadrupole_coupling_size_MHz": 44.3, "highest_NQR_line_MHz": 13.3}}}, "ground_state": {"method": "r²SCAN", "program": "dft", "energy_above_hull_meV_per_atom": 108, "magnetic_order": "none"}, "notes_on_the_results": {"notes": ["By Löwdin's projections in the DFT code, Pt1's d orbitals hold 9.07 electrons, and dxy + dx²−y² − (dxz + dyz)/2 − dz² is −0.03, with z along the axis of Vzz; Pt2's d orbitals hold 9.06 electrons, and dxy + dx²−y² − (dxz + dyz)/2 − dz² is −0.01, with z along the axis of Vzz. These counts move charge from anions to cations, so they compare only between sites with like neighbours, and to about 0.03 electron. A positive imbalance makes Vzz more positive, but uneven p orbitals, which aren't counted, often outweigh it.", "The gradient at Pt1 and Pt2 is what is left of large parts that cancel.", "At Ge and Sb, a coarser mesh of k-points may change the gradient by up to a quarter, or by 0.04 × 10²¹ V/m² where it is small.", "We haven't compared a gradient at Pt1 and Pt2 with measurement, so the known error doesn't cover it.", "The remaining notes are on the crystal's structure and ground state.", "Another structure of this formula, one built by analogy in space group P4/mmm too but with its atoms arranged differently, lies 53 meV per atom below the crystal."]}, "run_times": {"this_property": ["r²SCAN single point with electric field gradients (7 atoms, 3,388 k-points): 2.4 min on 4 vCPUs (Intel Xeon).", "r²SCAN single point with electric field gradients on a coarser k-mesh as a check (7 atoms, 1,536 k-points): 49 s on 4 vCPUs (Intel Xeon).", "r²SCAN single point (7 atoms, 810 k-points): 26 s on 4 vCPUs (Intel Xeon).", "Together these used 15 vCPU-minutes."]}}